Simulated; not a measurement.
{"formula": "YIrGaAl4", "space_group": "P4/mmm", "property": "relaxed structure and formation energy", "method": {"name": "r²SCAN", "program": "dft", "known_error": "On alloys and other crystals with few anions or none in our tests, it missed measured formation enthalpies by 0.05 eV per atom and volumes by 1.5% on average. Its competing phases and elements may have used any of our builds. Put on one zero, their energies agreed within 0.13 meV per atom in nine of ten, but about one magnetic run in fifty ended in another state."}, "notes": ["A learned potential took the relaxation's first steps, and DFT finished it. No distortion of lower symmetry was looked for, except any that an order of spins or orbitals brings, so the crystal may be unstable against one.", "The values with spin–orbit coupling rest on a further run, with no atom moved. All the others leave it out.", "The hull is built from a list of measured and predicted phases of these elements, in the same method. Most of those were relaxed by a learned potential and then loosely by DFT, which in a few left the potential's cell as it was.", "In our tests the cohesive energies of 22 transition metals missed by 0.4 eV per atom on average, and a compound carries its elements' errors in proportion.", "The states at the Fermi level are averaged over about 0.1 eV.", "The formation energy is relative to hcp Y (ferromagnetic in r²SCAN, unlike the real metal; the moments lower that metal by about 40 meV per Y atom), fcc Ir, α-Ga and fcc Al.", "Our list of phases has no other structure of this formula, so none was compared."], "values": {"formation_energy_eV_per_atom": -0.71, "energy_above_hull_meV_per_atom": 35, "cohesive_energy_eV_per_atom": 4.77, "band_gap_eV": 0.0, "states_at_fermi_level_per_eV_per_atom": 0.22, "unenhanced_sommerfeld_coefficient_mJ_per_K2_per_mol_of_atoms": 0.51, "density_g_per_cm3": 6.05, "volume_Å3_per_atom": 17.98, "magnetic_order": "none", "formation_energy_with_spin_orbit_eV_per_atom": -0.705, "band_gap_with_spin_orbit_eV": 0.0, "states_at_fermi_level_with_spin_orbit_per_eV_per_atom": 0.21, "dimensions_of_bonding": 3, "is_polar": false, "nearest_neighbours_Å": {"Ir–Al": 2.52, "Ga–Al": 3.01, "Y–Al": 3.01}, "neighbours": {"Y": "8 Al at 3.01 Å and 4 Ga at 3.02 Å", "Ir": "8 Al at 2.52 Å [cube]", "Ga": "8 Al at 3.01 Å and 4 Y at 3.02 Å [cuboctahedron]", "Al": "2 Ir at 2.52 Å, 5 Al (1 at 2.67 and 4 at 3.02 Å), 2 Y at 3.01 Å and 2 Ga at 3.01 Å"}, "shortest_distances_of_other_pairs_Å": {"Y–Ir": 3.45}, "lowest_mixture_of_other_formulas": [{"formula": "Y2Ir3Al9", "space_group": "Cmcm", "share_of_atoms": 0.5, "formation_energy_eV_per_atom": -0.941, "structure_is_from": "the Materials Project"}, {"formula": "YGa2", "space_group": "P6/mmm", "share_of_atoms": 0.214, "formation_energy_eV_per_atom": -0.773, "structure_is_from": "the Materials Project"}, {"formula": "Ir2Al9", "space_group": "P2_1/c", "share_of_atoms": 0.196, "formation_energy_eV_per_atom": -0.549, "structure_is_from": "the Materials Project"}, {"formula": "Al", "share_of_atoms": 0.089}], "energy_above_that_mixture_meV_per_atom": 35}, "structure": {"cell": {"a": 4.271, "c": 6.902}, "sites": [["Y", "1a", 0, 0, 0], ["Ir", "1b", 0, 0, 0.5], ["Ga", "1c", 0.5, 0.5, 0], ["Al", "4i", 0, 0.5, 0.3064]], "relaxed_in": "r²SCAN", "before_relaxation": {"source": "a calculated one from the Open Quantum Materials Database", "space_group": "P4/mmm", "cell": {"a": 4.29, "c": 6.933}, "sites": [["Y", "1a", 0, 0, 0], ["Ir", "1b", 0, 0, 0.5], ["Ga", "1c", 0.5, 0.5, 0], ["Al", "4i", 0, 0.5, 0.3049]]}}, "notes_on_the_results": {"notes": ["No moments survive from a start with parallel spins."]}, "run_times": {"relaxation_and_ground_state": ["The learned potential PET-MAD, first guess at the structure, which DFT may not use (7 atoms): 13 s on 4 vCPUs (AMD EPYC).", "r²SCAN single point, 4 runs (7 atoms): from 6 s (256 k-points, light settings) to 9 s (640 k-points) on 4 vCPUs (AMD EPYC), summing to 31 s.", "r²SCAN relaxation (7 atoms, 294 k-points, 5 steps): 13 s on 4 vCPUs (AMD EPYC).", "r²SCAN relaxation (7 atoms, 640 k-points, 4 steps): 8 s on 16 vCPUs (AMD EPYC).", "r²SCAN single point with band energies (7 atoms, 384 k-points, bands at 179 k-points): 12 s on 4 vCPUs (AMD EPYC).", "r²SCAN single point with density of states (7 atoms, 245 k-points, 1,960-point k-mesh for the density of states): 9 s on 4 vCPUs (AMD EPYC).", "r²SCAN+SOC single point with density of states (7 atoms, 245 k-points, 1,960-point k-mesh for the density of states): 11 s on 16 vCPUs (AMD EPYC).", "Together these used 10 vCPU-minutes."]}}